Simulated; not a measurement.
{"material": "amorphous Ta₅₂Ba₁₉Ti₁₇Ge₁₂ oxide", "nominal_atomic_percent": {"Ba": 6.19, "Ge": 3.91, "O": 67.43, "Ta": 16.94, "Ti": 5.54}, "how_its_cells_were_made": "The learned potential PET-MAD-S 1.6 cooled 6 melts of about 100 atoms (starting temperature 4000 to 4400 K) at 87 to 97 K/ps, with its pressure corrected to DFT's, to 45% of their starting temperature, and then to 300 K in a few ps. VASP, in r²SCAN+rVV10 without spin, then relaxed each glass's atoms and volume at 0 K. Springs kept the hot anions from pairing. So fast a quench leaves more disorder than a real glass has, and the composition may really crystallise or unmix.", "cell": "Number 6 of 6. One cell's values scatter about the glass's.", "atoms_in_the_cell": {"Ba": 6, "Ge": 4, "O": 69, "Ta": 18, "Ti": 5}, "structure": {"method": "A learned potential's quench, last relaxed in r²SCAN+rVV10 by our DFT code.", "cubic_cell_side_angstrom": 11.322, "positions_angstrom": {"Ba": [[2.61, 9.06, 3.8], [4.41, 10.83, 0.09], [7.01, 3.67, 4.59], [8.32, 5.02, 8.47], [0.23, 2.27, 10.93], [10.23, 7.28, 3.72]], "Ge": [[4.59, 10.15, 6.75], [9.7, 9.67, 7.02], [1.71, 4.52, 8.56], [10.93, 6.29, 10.27]], "O": [[5.66, 4.59, 8.87], [10.09, 11.21, 6.22], [0.35, 10.65, 11.08], [3.49, 6.7, 10.21], [2.87, 8.83, 0.98], [4.54, 4.32, 0.15], [4.55, 10.47, 5.06], [6.61, 5.69, 6.4], [10.13, 4.1, 1.01], [9.1, 3.65, 6.39], [2.18, 2.95, 9.43], [9.13, 2.03, 4.14], [7.56, 0.81, 6.43], [7.38, 2.26, 9.07], [7.54, 7.52, 7.82], [0.1, 2.2, 5.39], [0.94, 5.1, 10.12], [1.51, 10.81, 5.53], [9.8, 10.72, 3.64], [1.54, 4.44, 5.21], [0.29, 7.39, 0.12], [5.87, 8.19, 4.62], [4.48, 6.68, 7.4], [7.44, 9.0, 2.92], [9.55, 9.54, 1.12], [0.81, 3.0, 2.31], [1.87, 6.4, 7.92], [5.12, 8.75, 9.33], [6.03, 7.98, 1.22], [10.4, 4.41, 3.97], [4.88, 10.33, 2.51], [6.61, 11.1, 9.18], [4.77, 2.05, 9.35], [5.8, 2.95, 6.89], [4.55, 6.62, 3.1], [7.26, 4.39, 10.92], [10.58, 6.01, 6.19], [10.27, 1.27, 1.83], [3.2, 4.2, 7.52], [11.27, 9.15, 7.76], [3.01, 1.87, 4.4], [3.56, 3.69, 2.75], [1.97, 8.63, 9.61], [7.73, 6.58, 4.33], [0.4, 9.06, 2.6], [2.32, 1.83, 6.95], [4.6, 0.42, 7.48], [1.27, 0.26, 2.58], [0.93, 7.92, 5.48], [0.33, 0.4, 8.33], [8.25, 3.62, 2.32], [8.29, 6.82, 1.7], [3.08, 1.57, 1.0], [7.71, 8.32, 10.41], [4.44, 4.37, 5.34], [2.6, 6.02, 1.38], [9.29, 1.15, 10.67], [8.92, 8.59, 5.86], [2.58, 0.06, 9.52], [0.3, 3.97, 7.67], [7.14, 10.64, 0.45], [8.72, 9.97, 8.4], [6.36, 2.0, 0.19], [6.18, 9.41, 6.94], [10.52, 6.85, 8.69], [3.24, 9.22, 7.34], [7.11, 0.27, 3.96], [6.29, 5.25, 2.07], [9.36, 5.79, 10.78]], "Ta": [[10.12, 2.99, 2.61], [2.29, 1.89, 2.59], [6.36, 1.39, 7.7], [7.79, 8.93, 0.89], [7.54, 0.89, 10.57], [0.99, 10.3, 9.44], [6.02, 10.1, 3.83], [10.9, 10.61, 2.1], [7.06, 9.04, 8.78], [0.39, 7.23, 7.08], [0.67, 0.74, 6.42], [4.21, 5.1, 1.86], [10.78, 4.05, 5.84], [8.32, 5.0, 0.97], [3.67, 7.76, 8.63], [6.4, 7.09, 2.86], [2.22, 7.4, 0.14], [2.91, 3.36, 5.63]], "Ti": [[5.68, 3.46, 10.39], [5.08, 4.89, 7.17], [7.13, 7.45, 5.89], [3.15, 1.63, 8.67], [8.78, 0.46, 4.78]]}}, "density": {"method": "The volume that VASP's r²SCAN+rVV10 gave after the learned potential's quench.", "known_error": "It was 4% from the measured density (root mean square) in 45 oxide glasses and dense films.", "g_per_cm3": 6.54}, "thermal_conductivity": {"method": "Calculated by the harmonic theory of Allen and Feldman, in r²SCAN+rVV10 without spin, by our plane-wave PAW DFT code. That relaxed the cell's atoms again at its volume, to 0.003 eV/Å, and found its force constants by perturbation theory, at 500 eV and Γ. They were interpolated to 4×4×4 wavevectors, with the long-ranged forces of the Born charges. A mode's diffusivity sums its couplings to the others by the heat flux, and we gave that sum's delta function a Gaussian's standard deviation of 1 meV, which is four spacings of the lower half of the modes. The modes have Bose–Einstein statistics, and the structure is frozen at every temperature. Anharmonicity, the long free paths of sound waves, any electrons' heat and a film's interfaces are left out.", "known_error": "It usually reads low, and it failed its check on films. For about 55 bulk oxide glasses at room temperature, it gave a median 0.8 of the measured value, and 0.65 to 1.1 for eight in ten. About a quarter of those were measured as diffusivities, which we multiplied by our own heat capacities. For 19 oxide and nitride films the median was 0.8 too, but that range was 0.5 to 1.6, and it predicted the changes between one laboratory's films no better than assuming none. In–Zn and In–Ga–Zn oxides read 0.45 to 0.75, and no oxide of Hf or Zr could be checked. Other temperatures are nearly unchecked, and the cold values can be much lower still, as Si₃N₄'s was at 100 K.", "at_300_k_w_per_m_k": 0.6, "along_x_y_and_z_at_300_k_w_per_m_k": [0.607, 0.592, 0.602], "by_temperature_w_per_m_k": {"100 K": 0.321, "150 K": 0.425, "200 K": 0.501, "250 K": 0.558, "300 K": 0.6, "400 K": 0.656, "500 K": 0.689, "600 K": 0.71}}, "dielectric_response": {"method": "Perturbation theory in r²SCAN+rVV10 by our DFT code, on a shifted 2×2×2 mesh, with the ions' part from the harmonic modes at Γ. One soft mode can dominate that part in a cell.", "known_error": "These weren't themselves checked against measurements. In 356 oxide cells both constants were a median 2% above those of a method in VASP, whose static constant erred by about 25% against measured oxides. That one was 1.6 to 1.8 times too high for five of nine films with much La or Zr, and only 0.4 to 0.6 of the four highest measured constants, those of Nb₂O₅, SrTa₂O₆, LaLuO₃ and a bismuth borate.", "electronic_dielectric_constant": 4.01, "static_dielectric_constant": 16.6, "mean_born_charges_e": {"Ba": 2.92, "Ge": 3.68, "O": -2.29, "Ta": 5.53, "Ti": 5.21}}, "run_times": ["r²SCAN+rVV10 relaxation, perturbation theory with a field and Allen–Feldman sums in our DFT code (102 atoms): 594 s on 16 vCPUs (AMD EPYC)."]}